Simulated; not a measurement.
{"formula": "Cs5TcO4F2", "space_group": "Amm2", "property": "relaxed structure and formation energy", "method": {"name": "r²SCAN+rVV10", "program": "dft"}, "notes": ["The hull is built from a list of measured and predicted phases of these elements, in the same method. Most of those were relaxed by a learned potential and then loosely by DFT, which in a few left the potential's cell as it was.", "In our tests the cohesive energies of 22 transition metals missed by 0.4 eV per atom on average, and a compound carries its elements' errors in proportion.", "The density takes Tc's mass number as 98.", "A label such as Cs1 counts that element's sites, in the structure's order.", "The formation energy is relative to bcc Cs, hcp Tc, O₂ molecules and F₂ molecules.", "Our list of phases has no other structure of this formula, so none was compared.", "Technetium has no stable isotope, so this crystal is radioactive.", "Its gap is called direct or indirect in the zone of the magnetic cell, which is twice as large as the crystal's primitive cell and folds its bands.", "Without a U, the gap in r²SCAN+rVV10 of a compound with moments on an open d shell can be several times too narrow.", "r²SCAN+rVV10 can choose the wrong magnetic order, or give one to a crystal that really has none."], "caution": "Some of these results are doubtful; see the notes after them.", "values": {"formation_energy_eV_per_atom": -2.127, "energy_above_hull_meV_per_atom": 41, "cohesive_energy_eV_per_atom": 4.1, "band_gap_eV": 1.19, "gap_is_direct": false, "least_direct_gap_eV": 1.26, "density_g_per_cm3": 4.73, "volume_Å3_per_atom": 25.27, "magnetic_order": "antiferromagnetic", "kind_of_order_is_decided_in_this_method": false, "net_moment_μB_per_formula_unit": 0.0, "dimensions_of_bonding": 3, "is_polar": true, "nearest_neighbours_Å": {"Tc–O": 1.83, "Cs–F": 2.89, "Cs–O": 2.9}, "neighbours": {"Cs1": "2 O at 2.90 Å and 4 F (2 at 2.97 and 2 at 3.28 Å)", "Cs2": "2 F at 2.89 and 2.94 Å and 4 O (1 at 2.94, 2 at 3.09 and 1 at 3.51 Å)", "Tc": "4 O (2 at 1.83 and 2 at 1.84 Å) [TcO₄ tetrahedron, angles 103 to 111°]", "O1": "1 Tc at 1.83 Å and 5 Cs (1 at 2.90, 2 at 3.09 and 2 at 3.51 Å)", "O2": "1 Tc at 1.84 Å and 4 Cs (2 at 2.94 and 2 at 3.09 Å)", "F": "6 Cs at 2.89 to 3.28 Å"}, "shortest_distances_of_other_pairs_Å": {"Cs–Cs": 3.75, "Cs–Tc": 3.85}, "lowest_mixture_of_other_formulas": [{"formula": "Cs3TcO4", "space_group": "Pnma", "share_of_atoms": 0.667, "formation_energy_eV_per_atom": -1.793, "structure_is_by_analogy": true}, {"formula": "CsF", "space_group": "Fm-3m", "share_of_atoms": 0.333, "formation_energy_eV_per_atom": -2.919, "structure_is_from": "the Materials Project"}], "energy_above_that_mixture_meV_per_atom": 41}, "structure": {"cell": {"a": 8.402, "b": 10.399, "c": 6.941}, "sites": [["Cs", "2a", 0, 0, 0], ["Cs", "8f", 0.2652, 0.1821, 0.4928], ["Tc", "2b", 0.5, 0, -0.0052], ["O", "4c", 0.3232, 0, 0.1484], ["O", "4e", 0.5, 0.1385, 0.8299], ["F", "4d", 0, 0.2314, 0.7486]], "relaxed_in": "r²SCAN+rVV10", "before_relaxation": {"source": "a calculated one from the Alexandria database", "space_group": "Amm2", "cell": {"a": 8.446, "b": 10.974, "c": 7.113}, "sites": [["Cs", "2a", 0, 0, 0], ["Cs", "8f", 0.265, 0.183, 0.4908], ["Tc", "2b", 0.5, 0, 0.0031], ["O", "4c", 0.3235, 0, 0.1596], ["O", "4e", 0.5, 0.1358, 0.8461], ["F", "4d", 0, 0.2183, 0.7547]]}}, "notes_on_the_results": {"notes": ["DFT reaches this structure both by itself and after a learned potential has taken the relaxation's first steps. No distortion of lower symmetry was looked for, except any that an order of spins or orbitals brings, so the crystal may be unstable against one.", "The lowest orders that were compared lie within 1 meV per magnetic atom of each other, so in this method the crystal would order only below about 10 K, if at all, unless other pairs of spins couple more strongly.", "The magnetic order is undecided, since the lowest states are too close to rank with confidence."], "on_the_method": {"known_error": "On compounds with a large volume per atom in our tests, it missed measured formation enthalpies by 0.06 eV per atom and volumes by 1.7% on average. Its competing phases and elements may have used any of our builds. Put on one zero, their energies agreed within 0.13 meV per atom in nine of ten, but about one magnetic run in fifty ended in another state."}}, "run_times": {"relaxation_and_ground_state": ["The learned potential PET-MAD, first guess at the structure, which DFT may not use (12 atoms): 12 s on 4 vCPUs (Intel Xeon).", "r²SCAN+rVV10 single point, 10 runs: from 14 s (12 atoms, 32 k-points, spin-polarised) to 44 s (24 atoms, 12 k-points, spin-polarised, light settings) on 4 vCPUs, summing to 4.2 min.", "r²SCAN+rVV10 single point, 5 runs (spin-polarised): from 10 s (24 atoms, 18 k-points, light settings) to 42 s (24 atoms, 90 k-points) on 16 vCPUs (Intel Xeon), summing to 1.8 min.", "r²SCAN+rVV10 relaxation, 2 runs (12 atoms, spin-polarised, 6 steps): 14 s (3×3×3 k-mesh) and 26 s (60 k-points) on 16 vCPUs (Intel Xeon).", "r²SCAN+rVV10 single point with band energies, 2 runs (24 atoms, 90 k-points, spin-polarised): 63 s (bands at 10 k-points) and 1.7 min (bands at 69 k-points) on 16 vCPUs (Intel Xeon).", "Together these used 1.7 vCPU-hours."]}}